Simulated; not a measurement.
{"formula": "Tl3CdNp2O9", "space_group": "P-3m1", "property": "electric field gradients and quadrupole couplings", "method": {"name": "r²SCAN+U (U = 1 eV on Np)", "program": "dft", "known_error": "In our tests on 74 crystals, none a known magnet or with a U, 83 quadrupole couplings lay typically 10% from the measured ones, but small ones can be far off, and in four salts with nearly degenerate d orbitals Fe's Mössbauer splittings were mostly 1.6 to 3 times too large."}, "notes": ["The gradients are for atoms at rest. Vzz is the tensor's principal value of largest size. A coupling is the size of eQVzz/h, for the isotope's tabulated quadrupole moment Q (Stone, IAEA, INDC(NDS)-0833, 2021). A site's number counts its element's sites in the structure's order.", "Spin–orbit coupling is left out, which can move the gradients at and beside Tl and Np. In our tests it moved some heavy elements' by next to nothing, and Bi's in Bi₂Se₃ by over half.", "We haven't compared a gradient at Tl1 and Tl2 with measurement, so the known error doesn't cover it.", "The gradients are those of the magnetic state, whose order, uneven filling of the orbitals or slight distortion can give a site a gradient or an asymmetry that the structure's symmetry forbids. Where it makes a site's atoms differ, the largest is given. An NQR line leaves out the hyperfine field of that order, which would split it.", "The remaining notes are on the crystal's structure and ground state.", "The ground state's moments on neptunium are the spins alone, without the orbital moments that spin–orbit coupling brings. The real moments on neptunium, and their order, may be quite different, or they may vanish.", "r²SCAN+U can choose the wrong magnetic order, or give one to a crystal that really has none."], "caution": "Some of these results are doubtful; see the notes after them.", "structure": {"cell": {"a": 6.03, "c": 7.445}, "sites": [["Tl", "1a", 0, 0, 0], ["Tl", "2d", "1/3", "2/3", 0.3536], ["Cd", "1b", 0, 0, 0.5], ["Np", "2d", "1/3", "2/3", 0.8338], ["O", "3e", 0.5, 0, 0], ["O", "6i", 0.1757, 0.8243, 0.681]], "relaxed_in": "r²SCAN+U (U = 1 eV on Np)", "starting_structure": "a calculated one from the Alexandria database"}, "values": {"sites": {"Tl1": {"Vzz_1e21_V_per_m2": -0.6, "asymmetry": 0.0}, "Tl2": {"Vzz_1e21_V_per_m2": -0.6, "asymmetry": 0.0}, "Cd": {"Vzz_1e21_V_per_m2": -0.94, "asymmetry": 0.0}, "Np": {"Vzz_1e21_V_per_m2": null}, "O1": {"Vzz_1e21_V_per_m2": 4.24, "asymmetry": 0.32, "Vzz_axis": "towards a neighbouring Np", "isotope": "17O", "quadrupole_coupling_size_MHz": 2.62, "highest_NQR_line_MHz": 0.772}, "O2": {"Vzz_1e21_V_per_m2": 2.78, "asymmetry": 0.01, "Vzz_axis": "towards a neighbouring Np", "isotope": "17O", "quadrupole_coupling_size_MHz": 1.72, "highest_NQR_line_MHz": 0.516}}}, "ground_state": {"method": "r²SCAN+U", "program": "dft", "energy_above_hull_meV_per_atom": 99, "magnetic_order": "antiferromagnetic"}, "notes_on_the_results": {"notes": ["In 10²¹ V/m², Vzz comes out as +1.11 (asymmetry 0.00) at Np. That isn't given as a value, since the f shell may be partly filled, and this calculation can't be relied on for which of its orbitals are filled.", "By Löwdin's projections, O1's p orbital along the axis of Vzz holds 1.47 electrons, and the two across it 1.63 each on average; O2's p orbital along the axis of Vzz holds 1.55 electrons, and the two across it 1.61 each on average. These counts move charge from anions to cations, so they compare only between sites with like neighbours, and to about 0.03 electron. In our tests an imbalance of under 0.2 electron followed the gradient poorly.", "At Tl1, Tl2 and Cd, a coarser mesh of k-points may change the gradient by up to a quarter, or by 0.04 × 10²¹ V/m² where it is small.", "The remaining notes are on the crystal's structure and ground state.", "The electrons with a U may settle in several states, and this is the lowest that a search found in this cell.", "The ground state's Fermi level lies about 0.3 eV below a gap of about 1.9 eV, with 2 holes between them for every 30 atoms.", "The crystal comes out as a metal with its U, which suits insulators: a U favours moments, and an order of charges or orbitals that would open a gap can be missed."]}, "run_times": {"this_property": ["r²SCAN+U single point with electric field gradients, 2 runs (30 atoms, spin-polarised): 27 s (144 k-points) and 60 s (243 k-points) on 16 vCPUs (Intel Xeon).", "r²SCAN+U single point (30 atoms, 243 k-points, spin-polarised): 43 s on 16 vCPUs (Intel Xeon).", "Together these used 35 vCPU-minutes."]}}